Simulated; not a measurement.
{"conductor": "AuAl2 (fluorite)", "grain_boundary": "asymmetric 48.2° boundary (5 -7 1)/(-1 -1 1) (Σ15)", "series": ["Asymmetric high-angle grain boundaries in AuAl2 (fluorite)", "The asymmetric 48.2° boundary (5 -7 1)/(-1 -1 1) (Σ15) in cubic conductors"], "method_of_the_energies": "Plane-wave PAW DFT in our DFT code, at 0 K, without vibrations or spin–orbit coupling. The periodic cell has 132 atoms, and two boundaries about 15 Å apart, which an inversion makes alike. r²SCAN relaxed its atoms (to 0.015 eV/Å, on a coarser mesh, and without the program's test for saddles) and its third vector. The energies are single points on a mesh of 28 k-points in the whole zone, in a single layer along the normal, with a Gaussian smearing of 0.15 eV extrapolated to none, and with the search for lower electronic states on. Those in PBEsol and RPBE are on r²SCAN's structures, scaled evenly to each method's own bulk volume. The plane waves fade out smoothly around 450 eV in r²SCAN, 450 eV in PBEsol and 450 eV in RPBE. The boundary's energy is the excess over the perfect crystal, on the same k-points in the plane, so that much of their error cancels.", "method_of_the_resistance": "Landauer transmission at zero bias between two semi-infinite perfect crystals, from plane-wave PAW DFT in our DFT code, in r²SCAN, PBEsol, LAK (the meta-GGA of Lebeda, Aschebrock and Kümmel) and PBEsol+SOC (with spin–orbit coupling), all on one structure. The junction's potential comes from a slab of 196 atoms, with about 15 Å or more of each crystal, k-points that span 38 Å or more, a Gaussian smearing of 0.1 eV and no search for lower electronic states. Each crystal's potential comes from a bulk run of its own. The plane waves fade out smoothly around 420 eV in r²SCAN, 330 eV in PBEsol, 570 eV in LAK and 330 eV in PBEsol+SOC. The conductance per area, G, is averaged over the electrons' energies at 300 K, with the atoms at rest, and is summed over 72 inequivalent k-points in r²SCAN, on a fixed mesh of 14×10. With G₁ and G₂ the perfect crystals' ballistic conductances, the specific resistance is 1/G − (1/G₁ + 1/G₂)/2, a formula that takes the arriving electrons' directions to be randomised. 1 fΩ m² is 10⁻¹⁵ Ω m². The junction is one boundary of the periodic cell, cut midway to the next on each side, and not relaxed again. The program's second, refined self-consistent run was left out.", "structure_found_by": "Learned potentials only proposed the structures. 4 independent searches, and one more from their best, made 39,768 trials on the learned NEP89 and PET-MAD-XS, many with annealing, that varied the grains' slide and the boundary's number of atoms, and exchanged unlike atoms, at the crystal's own composition. The learned PET-MAD ranked the best, and another learned potential annealed the lowest again. r²SCAN relaxed 16 candidates, and this is the lowest that ended soundly, as the relaxation's mesh ranked them. No larger repeat was tried, and the search kept the boundary to a layer about 10 Å thick.", "tests": "These tests began from our usual meshes, which have a single layer of k-points along the normal. We tested one randomly drawn high-angle boundary in each of nine conductors, in r²SCAN. Grains about 1.7 times as thick changed the energy by at most 3%. Outside MoSi2, they changed the resistance by 4% in Cu and by under 2% in the rest. In six, 18 Å of each crystal in place of 11, and a finer sum over k-points, each changed the resistance by under 1%. MoSi2's changed by 7% with a longer slab and by 2% with a finer sum. Searches twice as long, from other seeds, changed the energy by at most 1.9% for eight boundaries in elemental metals and eight in compounds, but two of their resistances by 5 and 9%. For one boundary each in CoAl, RhAl, IrAl, NiSi and NiSi2, 22 Å of each crystal in place of 15 changed the resistance by at most 0.4%, though a crystal's potential had strayed by up to 0.5 eV. On 15 ordered grain boundaries in 11 conductors, 25 Å of each crystal in the slab changed the resistance by at most 0.5%. As a second code, SIESTA with TBtrans repeated 21 of our smaller general boundaries and faults in PBEsol, on the same structures and by the same formula. Of those, 9 had guests, and all were drawn at random. Our DFT code's whole resistance differed from SIESTA's by a median 0.9%, and by at most 19%.", "lab_check": "We found no usable measurement of the resistance of a boundary or fault in such a compound. On elemental metals' clean boundaries this method missed its lab check, as in earlier studies, since real polycrystals resisted up to several times as much. These energies haven't been compared with measurements.", "geometry": {"chosen": "At random, from the boundaries with unlike planes on the two sides that fit a small periodic cell, are turned by over 15° and lie over 10° from a symmetric one, leaving out those near Σ3 to Σ11. It stands for a general boundary, but isn't a draw from a real film's.", "lower grain": {"plane": "(5 -7 1)", "along_x": "[-1 -1 -2]"}, "upper grain": {"plane": "(-1 -1 1)", "along_x": "[-1 -1 -2]"}, "disorientation_deg": 48.2, "that_smallest_equivalent_rotation's_axis_from_the_boundary's_normal_deg": 39, "sigma": 15, "largest_strain_of_either_grain_in_the_plane_percent": 0.0, "r²SCAN_lattice_constants_A": [6.012, 6.012, 6.012]}, "energy_J_m2": {"r²SCAN": 0.95, "PBEsol": 0.85, "RPBE": 0.76}, "resistance": {"r²SCAN": {"specific_resistance_fOhm_m2": 1.46, "conductance_per_fOhm_m2": 0.3559, "perfect_crystal's_ballistic_conductance_per_fOhm_m2": {"lower grain": 0.727, "upper grain": 0.759}, "percent_of_channels_reflected": {"lower grain": 51.1, "upper grain": 53.1}, "percent_that_must_reflect_for_want_of_a_channel_at_the_same_wavevector_of_this_cell": {"lower grain": 10.0, "upper grain": 14.0}, "change_in_the_resistance_on_every_other_k_point_percent": -1.1}, "PBEsol": {"specific_resistance_fOhm_m2": 1.4, "conductance_per_fOhm_m2": 0.3659, "perfect_crystal's_ballistic_conductance_per_fOhm_m2": {"lower grain": 0.732, "upper grain": 0.765}, "percent_of_channels_reflected": {"lower grain": 50.0, "upper grain": 52.2}, "percent_that_must_reflect_for_want_of_a_channel_at_the_same_wavevector_of_this_cell": {"lower grain": 10.0, "upper grain": 14.0}, "change_in_the_resistance_on_every_other_k_point_percent": -1.4}, "LAK": {"specific_resistance_fOhm_m2": 1.46, "conductance_per_fOhm_m2": 0.356, "perfect_crystal's_ballistic_conductance_per_fOhm_m2": {"lower grain": 0.727, "upper grain": 0.758}, "percent_of_channels_reflected": {"lower grain": 51.0, "upper grain": 53.1}, "percent_that_must_reflect_for_want_of_a_channel_at_the_same_wavevector_of_this_cell": {"lower grain": 10.0, "upper grain": 14.0}, "change_in_the_resistance_on_every_other_k_point_percent": -1.0}, "PBEsol+SOC": {"specific_resistance_fOhm_m2": 1.56, "conductance_per_fOhm_m2": 0.3313, "perfect_crystal's_ballistic_conductance_per_fOhm_m2": {"lower grain": 0.668, "upper grain": 0.708}, "percent_of_channels_reflected": {"lower grain": 50.4, "upper grain": 53.2}, "percent_that_must_reflect_for_want_of_a_channel_at_the_same_wavevector_of_this_cell": {"lower grain": 9.0, "upper grain": 14.0}, "change_in_the_resistance_on_every_other_k_point_percent": 0.0}}, "its_range_across_methods_as_percent_of_their_mean": 11.4, "resistivity_that_one_such_boundary_across_a_line_every_10_nm_would_add_uOhm_cm": {"r²SCAN": 14.6, "PBEsol": 14.0, "LAK": 14.6, "PBEsol+SOC": 15.6}, "resistance_over_that_of_a_wall_that_scatters_every_electron_at_random": {"r²SCAN": 1.1, "PBEsol": 1.0, "LAK": 1.1, "PBEsol+SOC": 1.1}, "copper_by_the_same_methods": {"of": "the same boundary", "specific_resistance_fOhm_m2": {"r²SCAN": 0.229, "PBEsol": 0.229, "LAK": 0.236}, "this_one's_over_that": {"r²SCAN": 6.4, "PBEsol": 6.1, "LAK": 6.2}}, "another_form_of_this_boundary": {"about": "In r²SCAN, the next form, as the relaxation's mesh ranked them.", "energy_J_m2": 0.96, "specific_resistance_fOhm_m2": 1.49}, "the_boundary": {"about": "In r²SCAN, against the perfect crystal with as many atoms. An atom is disturbed if its dozen or so nearest neighbours lie, as a root mean square, over 0.26 Å from their places on either side, where one of the wrong element counts as missing.", "repeat's_area_A2": 78.3, "excess_volume_A3_per_A2": 0.02, "disturbed_atoms_per_nm2": 43.4, "thickness_of_their_layer_A": 7.1, "change_in_pairs_within_2.8_A_per_nm2": {"Al–Al": 7.7, "Al–Au": -8.9, "Au–Au": 0.0}, "shortest_distances_A": {"Al–Al": {"here": 2.56, "in_the_bulk": 3.01}, "Al–Au": {"here": 2.52, "in_the_bulk": 2.6}, "Au–Au": {"here": 3.09, "in_the_bulk": 4.25}}, "roomiest_hole's_distance_to_its_atoms_A": {"here": 2.6, "in_the_bulk": 2.6}}, "structure": {"repeat_in_the_plane_A": [[7.3633, 0.0, 0.0], [3.6816, 10.628, 0.0]], "lower_crystal": {"fills_the_heights_below_A": 0.0, "vectors_A": [[-7.3633, 0.0, 0.0], [-3.6816, -10.628, 0.0], [2.4544, -3.401, 0.6942]], "atoms_A": [["Al", 9.818, -0.85, 0.174], ["Al", 4.909, 0.85, -0.174], ["Au", 12.272, -1.7, 0.347]]}, "atoms_between_A": [["Al", 6.161, 9.789, 0.169], ["Au", 8.61, 8.912, 0.346], ["Al", 3.712, 8.083, 0.52], ["Al", 8.581, 6.367, 0.883], ["Au", 3.681, 5.53, 1.029], ["Al", 6.133, 4.679, 1.22], ["Al", 3.627, 2.995, 1.579], ["Au", 6.085, 2.14, 1.734], ["Al", 1.194, 1.309, 1.903], ["Al", 9.846, 10.214, 2.225], ["Au", 4.948, 9.39, 2.426], ["Al", 7.392, 8.485, 2.606], ["Al", 4.928, 6.834, 2.897], ["Au", 7.351, 5.926, 3.162], ["Al", 2.458, 5.132, 3.288], ["Al", 7.25, 3.383, 3.686], ["Au", 2.356, 2.593, 3.841], ["Al", 4.841, 1.704, 3.967], ["Al", 2.516, 0.036, 4.302], ["Au", 8.66, 9.791, 4.466], ["Al", 3.753, 9.041, 4.697], ["Al", 8.639, 7.255, 4.985], ["Au", 3.731, 6.457, 5.145], ["Al", 6.134, 5.498, 5.405], ["Al", 3.582, 3.93, 5.69], ["Au", 5.887, 2.859, 6.034], ["Al", 1.112, 2.242, 6.083], ["Al", 6.203, 0.31, 6.515], ["Au", 5.09, 10.412, 6.683], ["Al", 7.523, 9.332, 6.732], ["Al", 5.144, 7.782, 6.809], ["Au", 7.535, 6.816, 7.268], ["Al", 3.774, 1.316, 7.497], ["Al", 2.807, 6.216, 7.498], ["Al", 7.241, 4.257, 7.643], ["Au", 2.421, 3.567, 7.976], ["Al", 1.179, 1.348, 9.104], ["Al", 4.92, 3.549, 9.146], ["Al", 8.527, 9.964, 9.189], ["Al", 4.8, 7.799, 9.349], ["Al", 8.452, 5.776, 9.535], ["Au", 3.584, 9.964, 10.004], ["Au", 3.598, 5.636, 10.047], ["Au", 3.636, 1.493, 10.102], ["Au", 7.323, 3.535, 10.126], ["Au", 7.241, 7.897, 10.144], ["Al", 6.036, 10.02, 10.909], ["Al", 9.739, 7.862, 10.927], ["Al", 6.085, 1.45, 10.93], ["Al", 6.021, 5.7, 10.973], ["Al", 2.393, 3.542, 11.065], ["Al", 3.629, 9.983, 12.666], ["Al", 3.606, 5.695, 12.7], ["Al", 3.627, 1.478, 12.705], ["Al", 7.29, 7.837, 12.718], ["Al", 7.305, 3.576, 12.727], ["Au", 9.756, 7.859, 13.503], ["Au", 6.068, 9.977, 13.512], ["Au", 6.065, 5.702, 13.548], ["Au", 6.078, 1.457, 13.548], ["Au", 2.389, 3.593, 13.614], ["Al", 4.845, 7.845, 14.385], ["Al", 8.521, 9.971, 14.417], ["Al", 8.524, 5.734, 14.43], ["Al", 1.162, 1.46, 14.448], ["Al", 4.848, 3.58, 14.461]], "upper_crystal": {"fills_the_heights_above_A": 15.289, "vectors_A": [[-3.6816, -2.1256, 0.0], [3.6817, -2.1256, 0.0], [2.4544, 0.0, 3.4711]], "atoms_A": [["Al", 9.759, 3.588, 16.157], ["Al", 4.85, 3.588, 14.421], ["Au", 12.213, 3.588, 17.024]]}}, "run_times": ["r²SCAN relaxation of the bulk, in our DFT code (3 atoms): 7 s on 16 vCPUs (Intel Xeon).", "search for the boundary's low forms, on the learned potentials NEP89, PET-MAD-XS and PET-MAD, 5 runs: 5,428 to 5,461 s each on 32 vCPUs (AMD EPYC, Intel Xeon).", "anneals by molecular dynamics, and relaxations with a learned potential, and not DFT, 3 runs (132 to 141 atoms): 142 to 470 s each on one shared H100.", "r²SCAN relaxation of a form of the boundary, in our DFT code, 16 runs (132 to 141 atoms): 9 to 20 s each on one H100.", "r²SCAN single points of the grains' perfect crystals, in our DFT code, 2 runs (3 atoms): 7 to 11 s each on one H100.", "r²SCAN single point of the bicrystal, in our DFT code, 2 runs (132 atoms): 35 to 38 s each on one H100.", "PBEsol relaxation of the bulk, in our DFT code (3 atoms): 28 s on 16 vCPUs (Intel Xeon).", "PBEsol single point of the bicrystal, in our DFT code (132 atoms): 439 s on 16 vCPUs (AMD EPYC 9755).", "PBEsol single points of the grains' perfect crystals, in our DFT code (3 atoms): 10 s on one H100.", "RPBE relaxation of the bulk, in our DFT code (3 atoms): 19 s on 16 vCPUs (Intel Xeon).", "RPBE single point of the bicrystal, in our DFT code (132 atoms): 15 s on one H100.", "RPBE single points of the grains' perfect crystals, in our DFT code (3 atoms): 61 s on 16 vCPUs (AMD EPYC 9755).", "r²SCAN transmission in our DFT code, 2 runs (196 atoms): 73 to 93 s each on one H100.", "PBEsol transmission in our DFT code (196 atoms): 58 s on one H100.", "LAK transmission in our DFT code (196 atoms): 95 s on one H100.", "PBEsol+SOC transmission in our DFT code (196 atoms): 241 s on one H100."]}